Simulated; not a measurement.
{"formula": "In2GeF6", "space_group": "P-3m1", "property": "band gap", "method": {"name": "HSE06, without phonons or spin–orbit coupling, but for the values that name the coupling", "program": "dft"}, "notes": ["HSE06's band edges were sought on its k-mesh, at points where the ground state's bands lie at or near their edges, and where its own levels pointed to a narrower gap. So a place that symmetry doesn't fix is usually taken from those bands, and is only rough.", "Coordinates of k are in the reciprocal axes of the conventional cell."], "values": {"band_gap_eV": 4.51, "gap_type": "indirect", "valence_top_at": "near k = (0.18, 0.24, 0.03)", "conduction_bottom_at": "K", "least_direct_gap_eV": 4.67, "least_direct_gap_at": "near k = (0.31, 0.31, 0)", "band_gap_with_spin_orbit_eV": 4.49}, "structure": {"cell": {"a": 5.814, "c": 4.88}, "sites": [["In", "2d", "1/3", "2/3", 0.3021], ["Ge", "1a", 0, 0, 0], ["F", "6i", 0.1482, 0.8518, 0.7907]], "relaxed_in": "r²SCAN", "starting_structure": "a guess, made by putting other elements into another crystal's structure, and relaxing or resizing it with learned potentials"}, "ground_state": {"method": "r²SCAN", "program": "dft", "energy_above_hull_meV_per_atom": 163, "band_gap_eV": 3.9, "magnetic_order": "none"}, "notes_on_the_results": {"notes": ["At their nearest, the two edges' k-points lie 0.27 Å⁻¹ apart.", "The gap with spin–orbit coupling is HSE06's, less the 0.02 eV that the coupling takes from the gap in r²SCAN on this structure."], "on_the_method": {"known_error": "In our tests on ten ionic halides to which it gave 4 to 6 eV, HSE06 was 1.1 to 2.6 eV narrower than the measured band gap."}}, "run_times": {"this_property": ["HSE06 single point with band energies (9 atoms, 48 k-points, bands at 4 k-points): 13 s on 16 vCPUs (AMD EPYC).", "r²SCAN+SOC single point with band energies (9 atoms, 80 k-points, with a search for the band edges over many further k-points): 6 s on 16 vCPUs (AMD EPYC).", "Together these used 5.1 vCPU-minutes.", "Of these, the runs added for a study of the band edges with spin–orbit coupling (methods run: r²SCAN+SOC) used 96 vCPU-seconds.", "A calculation may also rest on runs that weren't added for it."]}}